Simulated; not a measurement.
{"formula": "Sm2NiMnO6", "space_group": "P2_1/c", "property": "effective masses", "method": {"name": "r²SCAN+U without spin–orbit coupling or phonons, as the bare bands' conductivity masses, averaged over each edge's carriers at 300 K", "program": "Our DFT code and BoltzTraP2 26.3.1", "known_error": "We have no test on magnets, whose masses depend strongly on the functional and the U."}, "notes": ["A carrier's mass is the harmonic mean over directions.", "The distance to the next band is the least at one k-point, among the states within 0.1 eV of the edge.", "A density-of-states mass is that of one band with both spins which would hold as many carriers.", "Real 4f levels, which are left out, can lie within the gap, and then take the place of a band edge.", "The moments are held in their order, which a real crystal may have lost at 300 K. Another order, even of nearly the same energy, can halve or double a heavy mass.", "These masses can depend strongly on the U, and with the same U two codes differed by a quarter in one of our tests. Real carriers in such a crystal may hop as small polarons, which are left out.", "Coordinates of k are in the reciprocal axes of the conventional cell.", "The remaining notes are on the crystal's structure and ground state.", "Sm is calculated as trivalent, with its 4f electrons held in the core, so their moment and levels are left out. Its PAW file is pslibrary's, regenerated with an added f projector that was set by agreement with VASP.", "Sm's empty 4f level may really lie below the conduction band, and narrow the gap.", "In our tests on oxides, the gap in r²SCAN with a U missed measured ones by 0.5 eV on average, and was about as often too wide as too narrow.", "r²SCAN+U can choose the wrong magnetic order, or give one to a crystal that really has none."], "caution": "Some of these results are doubtful; see the notes after them.", "structure": {"cell": {"a": 5.33, "b": 5.533, "c": 9.277, "beta": 124.92}, "sites": [["Sm", "4e", 0.2351, 0.0594, 0.7494], ["Ni", "2a", 0, 0, 0], ["Mn", "2d", 0.5, 0, 0.5], ["O", "4e", 0.1666, 0.1953, 0.4547], ["O", "4e", 0.259, 0.7141, 0.4519], ["O", "4e", 0.3474, 0.0236, 0.2584]], "relaxed_in": "r²SCAN+U (U = 2.4 eV on Ni and 1.7 eV on Mn)", "starting_structure": "a calculated one from the Materials Project"}, "values": {"electron_mass_mₑ": 2.0, "electron_masses_by_direction_mₑ": {"normal to the ab plane": 1.6, "along b": 1.8, "along a": 2.8}, "electron_density_of_states_mass_mₑ": 2.2, "effective_density_of_conduction_states_at_300_K_per_cm3": 8.2e+19, "conduction_bottom_at": "zone-boundary point k = (0.5, 0.5, −0.5)", "distance_to_the_next_conduction_band_of_its_spin_eV": 0.0, "distance_to_the_conduction_bottom_of_the_other_spin_eV": 0.9, "hole_mass_mₑ": 1.5, "hole_masses_by_direction_mₑ": {"normal to the ab plane": 1.1, "along b": 1.7, "along a": 1.8}, "hole_density_of_states_mass_mₑ": 1.7, "effective_density_of_valence_states_at_300_K_per_cm3": 5.5e+19, "valence_top_at": "zone-boundary point k = (0.5, 0, 0)", "distance_to_the_next_valence_band_of_its_spin_eV": 0.0, "distance_to_the_valence_top_of_the_other_spin_eV": 0.45}, "ground_state": {"method": "r²SCAN+U", "program": "our DFT code", "energy_above_hull_meV_per_atom": 0, "magnetic_order_without_4f_moments": "ferromagnetic"}, "notes_on_the_results": {"notes": ["Two bands of one spin meet at the conduction bottom."]}, "run_times": {"this_property": ["Our DFT code, r²SCAN+U single point with band energies, 6 runs (20 atoms, 200 k-points, spin-polarised): from 28 s (bands at 74 k-points) to 59 s (bands at 320 k-points) on 16 vCPUs (AMD EPYC), summing to 4.3 min.", "BoltzTraP2, band interpolation and Boltzmann transport (20 atoms, 10 bands, 634 irreducible k-points): 37 s on 4 vCPUs (AMD EPYC).", "Together these used 72 vCPU-minutes."]}}